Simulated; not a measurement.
{"formula": "Sr2NiIrO6", "space_group": "Fm-3m", "property": "altermagnetism and spin splitting", "method": {"name": "r²SCAN+U (U = 2.4 eV on Ni)", "program": "dft", "known_error": "Its classing of a given order agreed with a second analysis for all 137 antiferromagnets in our tests, so it is as sure as the calculated order and structure."}, "notes": ["These values belong to the calculated collinear order, which may well not be the real one, and another order would have others.", "The values leave out spin–orbit coupling.", "The remaining notes are on the crystal's structure and ground state.", "The magnetic orders were compared without spin–orbit coupling, which is strong on Ir, and can change which is lowest.", "r²SCAN+U can choose the wrong magnetic order, or give one to a crystal that really has none."], "caution": "The crystal's structure or ground state is in some doubt; see the notes after the results.", "structure": {"cell": {"a": 7.871}, "sites": [["Sr", "8c", 0.25, 0.25, 0.25], ["Ni", "4a", 0, 0, 0], ["Ir", "4b", 0.5, 0.5, 0.5], ["O", "24e", 0.2562, 0, 0]], "relaxed_in": "r²SCAN+U (U = 2.4 eV on Ni)", "starting_structure": "a calculated one from the Open Quantum Materials Database"}, "values": {"is_altermagnet": false, "largest_spin_moment_within_a_sphere_μB": 1.73}, "ground_state": {"method": "r²SCAN+U", "program": "dft", "energy_above_hull_meV_per_atom": 8, "magnetic_order": "antiferromagnetic"}, "notes_on_the_results": {"notes": ["In the calculated order, spins are opposed in 1/6 of the Ir–Ni pairs at 3.94 Å and in 1/3 of the Ir–Ir pairs at 5.57 Å. The real crystal's pattern can be another.", "It isn't an altermagnet, since a translation takes one spin's atoms to the other's, which makes the two spins' bands the same at every k-point. None of the orders that were searched is one.", "The remaining notes are on the crystal's structure and ground state.", "The crystal lies 8 meV per atom above another structure of this formula, one from the Materials Project in space group I4/m.", "In its magnetic order, a distortion shifts atoms by up to 0.01 Å, which is averaged out in the structure that is given.", "The crystal has moments on Ir, which has no U, and in our tests on such compounds the gap in r²SCAN+U was typically a third of HSE06's."]}}